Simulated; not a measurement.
{"formula": "CdS2", "space_group": "Pa-3", "property": "point defect", "of": {"defect": "Cl on S's site"}, "method": {"name": "HSE06 supercell at one k-point, with the atoms held where r²SCAN left them after a search in PBEsol, and corrected for its size", "program": "VASP 6.6.1, with our DFT code for the band gap and the permittivities, and pydefect 0.10.1 for the correction", "known_error": "Twenty donors' levels were 0.13 eV from measured ones on average, but the eight deeper than 0.1 eV were 0.3 off and the worst 1.2; it binds localised holes less deeply than our study in r²SCAN, by up to 2 eV in the widest gaps."}, "notes": ["Charges from +1 to −1 were calculated, in a supercell of 48 atoms whose images lie 11.0 Å apart. There, at one mean-value k-point, away from Γ, VASP relaxed ten defect structures with PBEsol, and then, with r²SCAN, the best at each charge that the defect held. A relaxation stops, often at its first step in the second functional, once it is predicted to gain under 4 meV more in the first or 8 meV in the second, and that gain is counted. One that runs out of steps may have up to 50 meV left. The size correction (after Kumagai and Oba) uses a static permittivity of 13.0.", "Only the nearest neighbours are listed, so longer bonds may be left out.", "The remaining notes are on the crystal's structure and ground state.", "The gap in r²SCAN is typically 20 to 30% too narrow, by our tests."], "caution": "Some of these results are doubtful; see the notes after them.", "values": {"host_band_gap_eV": 2.2, "stable_charges": [1, 0, -1], "further_charges_may_be_stable": true, "transition_levels": [{"charges": "+1/0", "above_valence_band_eV": 0.22, "below_conduction_band_eV": 1.98}, {"charges": "0/-1", "above_valence_band_eV": 0.43, "below_conduction_band_eV": 1.77}]}, "structure": {"cell": {"a": 6.346}, "sites": [["Cd", "4a", 0, 0, 0], ["S", "8c", 0.4054, 0.4054, 0.4054]], "relaxed_in": "r²SCAN", "starting_structure": "a calculated one from the Materials Project"}, "ground_state": {"method": "r²SCAN", "program": "our DFT code", "energy_above_hull_meV_per_atom": 51, "magnetic_order": "none"}, "notes_on_the_results": {"notes": ["VASP then ran HSE06 on three of the defect's structures and on the perfect cell, with the atoms held. Those are the states that were stable in r²SCAN or might become so, and the hybrid hasn't tested any other charge. The valence-band top is the perfect cell's highest level, moved by r²SCAN's step from its k-point to the true top, and the gap of 2.2 eV is HSE06's by our DFT code.", "As the Fermi level rises through the gap, the defect's charge goes from +1 to 0, then −1. (+1/0) lies 0.22 eV above the valence-band top and 1.98 eV below the conduction-band bottom. (0/−1) lies 0.43 eV above the valence-band top and 1.77 eV below the conduction-band bottom.", "Counting from the valence-band top, the study from r²SCAN's energies, in the same gap, has (0/−1) at 0.58 eV. That study's energy at a charge of 0 isn't plain r²SCAN's, whose self-interaction tends to spread a carrier. The trapped hole's energy is taken from its orbital, as calculated in the same structure without that carrier.", "At a charge of +1, it has 1 S at 2.07 Å, where S had 1 S at 2.08 Å. At a charge of 0, with one unpaired electron and 69% of the atoms' spin on one S, it has 3 Cd at 2.73 Å and 1 S at 2.81 Å, where S had 1 S at 2.08 Å and 3 Cd at 2.71 Å, and lies 0.3 Å off the site. At a charge of −1, it has 3 Cd at 2.66 Å and 1 S at 3.10 Å, where S had 1 S at 2.08 Å and 3 Cd at 2.71 Å, and lies 0.7 Å off the site.", "With self-interaction taken out, the study in r²SCAN traps a hole 0.58 eV from the valence-band top, at a charge of 0. Methods can differ by half an eV or more on such a carrier, even on one structure.", "No starting structure put a second hole into the first one's distortion, so a state with two may lie lower than any here, which would deepen its level or add one.", "The charge 0 is stable by only 0.10 eV, which is within this method's error, so it may not be stable at all."]}, "run_times": {"this_property": ["Our DFT code, r²SCAN single point (12 atoms, 54 k-points): 6 s on 4 vCPUs (Intel Xeon).", "Our DFT code, HSE06 single point with band energies (12 atoms, 54 k-points, bands at 2 k-points): 40 s on 16 vCPUs (AMD EPYC).", "Our DFT code, r²SCAN single point with band energies (12 atoms, 5×5×5 k-mesh, bands at 4 k-points): 6 s on 4 vCPUs (AMD EPYC).", "Our DFT code, r²SCAN DFPT Γ-point phonons, permittivity and Born charges with their ground state (12 atoms, 54 k-points, further k-points of its own for the field's response): 17 s on 16 vCPUs (AMD EPYC).", "pydefect, finite-size charge corrections, 14 runs: 2 to 3 s each on 4 vCPUs (AMD EPYC), summing to 38 s.", "Its runs, timed or not, include those on the perfect crystal, and the semilocal search for the defect's structures."]}}